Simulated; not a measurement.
{"material": "GaN with Mg on 6.25% of the cation sites and Mo on 2.08% of the cation sites, stress-free", "series": ["GaN with 3n Mg on cation sites and n Mo on cation sites, in a cell of 48 formula units, stress-free: the number n changes"], "method": "Plane-wave PAW DFT in our DFT code, with static nuclei, in a neutral periodic cell of 48 formula units, Ga44Mg3MoN48. Structures were searched with the learned potential PET-MAD, which also proposed the steps, and relaxed on r²SCAN+rVV10's forces at the k-point (¼, ¼, ¼). Values in r²SCAN, PBEsol and LDA are each relaxed again in that functional, on its own lattice, and HSE06's are single points on the r²SCAN+rVV10 structures. Energies, gaps and charges are taken on four k-points that include Γ, after a search for lower electronic states, which also tries spin in the main method, and in the others if the gap is narrow. A gap is between the last filled and the first empty level there, a defect's included. The smooth cutoff is centred at 570 eV, or 510 eV in HSE06. The cell's size and c/a are free, and it keeps its hexagonal or cubic shape. The cations are in one fixed quasi-random arrangement. Coordinations are Hoppe's effective ones, with their weighted bond lengths. The layered structure is the wurtzite's own cell, relaxed with each column's mean buckling held at zero, so it needn't be a minimum. Rock salt and zinc blende have a quasi-random arrangement of their own. Two cells' levels are lined up by the mean electrostatic potential at their N atoms. There is no vibrational, surface or interface energy.", "known_errors": ["The checks against measurements give mean differences, for r²SCAN+rVV10 unless another method is named. Our marks were set beforehand. A value's is in brackets, and changes between compositions or stresses have to be within 50% of their size, with 80% going the right way.", "The lattice constant a, against AlScN and GaScN films: 0.8% off on 13 values (mark 1%); the changes are 31% off; 9 of 9 go the right way. This met our marks.", "The ratio c/a, against AlScN, AlBN, GaScN and ZnMgO films: 0.9% off on 20 values (mark 1.5%); the changes are 33% off; 12 of 12 go the right way. This met our marks.", "The HSE06 gap, against AlScN, AlBN, AlYN and ZnMgO films: 12% off on 13 values (mark 10%); the changes are 39% off; 7 of 8 go the right way. This missed our marks.", "The dopant's share past which rock salt is lower than wurtzite, against where it first appears in films: 33% off on 4 values (mark 25%). This missed our marks. It's 49% against 35 to 40% in AlScN, 37% against 58% in ZnMgO, and 19% against 30% in AlCrN.", "Other dopants weren't checked, nor the effects of vacancies or strain.", "VASP's r²SCAN+rVV10 differs by 1% on 7 energies (of 339 meV per formula unit on average).", "In undoped crystals, on 33 energies (of 350 meV per formula unit on average), the differences from the RPA are 3% for r²SCAN+rVV10, 5% for r²SCAN, 9% for PBEsol, 6% for LDA and 4% for HSE06.", "A doped cell's stress-free phases are searched twice, the second time harder. So a lower form may remain.", "Another quasi-random arrangement of the dopants changed 36 energies between phases by 5% on average, and 27 meV per formula unit at most."], "energy_over_the_wurtzite_phase_meV_per_formula_unit": {"layered hexagonal (held flat)": {"r²SCAN+rVV10": 411.8, "r²SCAN": 418.9, "PBEsol": 391.2, "LDA": 405.1, "HSE06": 415.0, "methods_agree_on_the_sign": "yes"}, "rock salt": {"r²SCAN+rVV10": 760.1, "r²SCAN": 815.0, "PBEsol": 728.3, "LDA": 741.5, "HSE06": 824.7, "methods_agree_on_the_sign": "yes"}, "zinc blende": {"r²SCAN+rVV10": 8.4, "r²SCAN": 8.8, "PBEsol": 6.2, "LDA": 5.3, "HSE06": 13.0, "methods_agree_on_the_sign": "yes"}}, "lowest_of_these": {"r²SCAN+rVV10": "wurtzite", "r²SCAN": "wurtzite", "PBEsol": "wurtzite", "LDA": "wurtzite", "HSE06": "wurtzite"}, "changes": {"from": "GaN, stress-free", "the layered hexagonal (held flat) phase's energy over the wurtzite phase's, in meV per formula unit": {"r²SCAN+rVV10": -78.4, "r²SCAN": -76.5, "PBEsol": -76.9, "LDA": -81.9, "HSE06": -74.7, "methods_agree_on_the_sign": "yes"}, "the rock salt phase's energy over the wurtzite phase's, in meV per formula unit": {"r²SCAN+rVV10": -131.2, "r²SCAN": -132.1, "PBEsol": -132.2, "LDA": -139.1, "HSE06": -130.4, "methods_agree_on_the_sign": "yes"}, "the zinc blende phase's energy over the wurtzite phase's, in meV per formula unit": {"r²SCAN+rVV10": -5.3, "r²SCAN": -5.2, "PBEsol": -5.4, "LDA": -5.5, "HSE06": -5.9, "methods_agree_on_the_sign": "yes"}, "the wurtzite phase's gap, in eV": {"r²SCAN+rVV10": -1.11, "r²SCAN": -1.08, "PBEsol": -0.84, "LDA": -1.14, "HSE06": -1.24, "methods_agree_on_the_sign": "yes"}, "the wurtzite phase's last filled and first empty levels, in eV": {"HSE06": [0.17, -1.08]}}, "phases": {"wurtzite": {"search": "PET-MAD relaxed 51 starts, of which 51 kept this phase, and r²SCAN+rVV10 refined 2.", "r²SCAN+rVV10": {"a_A": 3.194, "c_A": 5.184, "c_over_a": 1.623, "mean_u": 0.3778, "least_and_most_buckling_of_a_column_A": [0.55, 0.68], "volume_per_cation_site_A3": 22.91, "by_element": {"Ga": {"coordination": 3.9, "bond_A": 1.944, "bader_charge_e": 1.66}, "Mg": {"coordination": 3.9, "bond_A": 2.037, "bader_charge_e": 1.7}, "Mo": {"coordination": 4.0, "bond_A": 1.871, "bader_charge_e": 2.26}, "N": {"coordination": 3.9, "bond_A": 1.948, "bader_charge_e": -1.68}}}, "r²SCAN": {"a_A": 3.201, "c_A": 5.195}, "PBEsol": {"a_A": 3.2, "c_A": 5.195}, "LDA": {"a_A": 3.17, "c_A": 5.149}, "gap_eV": {"r²SCAN+rVV10": 1.26, "r²SCAN": 1.28, "PBEsol": 1.05, "LDA": 0.99, "HSE06": 2.02}}, "layered hexagonal (held flat)": {"r²SCAN+rVV10": {"a_A": 3.321, "c_A": 4.671, "c_over_a": 1.406, "mean_u": 0.5, "least_and_most_buckling_of_a_column_A": [0.0, 0.0], "volume_per_cation_site_A3": 22.3, "by_element": {"Ga": {"coordination": 3.6, "bond_A": 1.946, "bader_charge_e": 1.7}, "Mg": {"coordination": 4.1, "bond_A": 2.063, "bader_charge_e": 1.71}, "Mo": {"coordination": 3.8, "bond_A": 1.892, "bader_charge_e": 2.28}, "N": {"coordination": 3.6, "bond_A": 1.95, "bader_charge_e": -1.71}}}, "r²SCAN": {"a_A": 3.322, "c_A": 4.709}, "PBEsol": {"a_A": 3.327, "c_A": 4.687}, "LDA": {"a_A": 3.298, "c_A": 4.638}, "gap_eV": {"r²SCAN+rVV10": 1.18, "r²SCAN": 1.18, "PBEsol": 0.99, "LDA": 0.99, "HSE06": 1.9}, "last_filled_and_first_empty_levels'_shifts_from_the_wurtzite_phase_eV": {"HSE06": [0.4, 0.29]}}, "rock salt": {"search": "PET-MAD relaxed 51 starts, of which 51 kept this phase, and r²SCAN+rVV10 refined 2.", "r²SCAN+rVV10": {"a_A": 4.223, "volume_per_cation_site_A3": 18.83, "by_element": {"Ga": {"coordination": 5.9, "bond_A": 2.105, "bader_charge_e": 1.75}, "Mg": {"coordination": 6.0, "bond_A": 2.175, "bader_charge_e": 1.72}, "Mo": {"coordination": 4.8, "bond_A": 1.976, "bader_charge_e": 2.33}, "N": {"coordination": 5.9, "bond_A": 2.106, "bader_charge_e": -1.76}}}, "r²SCAN": {"a_A": 4.233}, "PBEsol": {"a_A": 4.234}, "LDA": {"a_A": 4.195}, "gap_eV": {"r²SCAN+rVV10": 1.34, "r²SCAN": 1.32, "PBEsol": 0.76, "LDA": 0.8, "HSE06": 2.08}, "last_filled_and_first_empty_levels'_shifts_from_the_wurtzite_phase_eV": {"HSE06": [-0.03, 0.04]}}, "zinc blende": {"search": "PET-MAD relaxed 51 starts, of which 51 kept this phase, and r²SCAN+rVV10 refined 2.", "r²SCAN+rVV10": {"a_A": 4.508, "volume_per_cation_site_A3": 22.9, "by_element": {"Ga": {"coordination": 4.0, "bond_A": 1.945, "bader_charge_e": 1.65}, "Mg": {"coordination": 3.9, "bond_A": 2.038, "bader_charge_e": 1.69}, "Mo": {"coordination": 4.0, "bond_A": 1.866, "bader_charge_e": 2.25}, "N": {"coordination": 3.9, "bond_A": 1.948, "bader_charge_e": -1.66}}}, "r²SCAN": {"a_A": 4.518}, "PBEsol": {"a_A": 4.517}, "LDA": {"a_A": 4.475}, "gap_eV": {"r²SCAN+rVV10": 1.54, "r²SCAN": 1.56, "PBEsol": 1.32, "LDA": 1.27, "HSE06": 2.31}, "last_filled_and_first_empty_levels'_shifts_from_the_wurtzite_phase_eV": {"HSE06": [-0.09, 0.21]}}}, "r²SCAN+rVV10_structure_of_the_wurtzite_phase": {"cell_A": [[9.583, 0.0, 0.0], [0.0, 11.066, 0.0], [0.0, 0.0, 10.368]], "fractional_positions": {"Ga": "0.9999 0.9998 0.0012; 0.1656 0.2495 0.0025; 0.0009 0.1655 0.2512; 0.1644 0.4163 0.2525; 0.0000 0.9980 0.4982; 0.1659 0.2510 0.4971; 0.0004 0.1645 0.7496; 0.1601 0.4133 0.7527; 0.9998 0.5018 0.0022; 0.1651 0.7508 0.0022; 0.9991 0.6684 0.2503; 0.1650 0.9156 0.2513; 0.9998 0.5001 0.4970; 0.1663 0.7517 0.4962; 0.0005 0.6678 0.7505; 0.1671 0.9170 0.7502; 0.3329 0.9981 0.0023; 0.5000 0.2419 0.0038; 0.3311 0.1666 0.2515; 0.5017 0.4156 0.2499; 0.5001 0.2492 0.4878; 0.3253 0.1610 0.7526; 0.3262 0.5043 0.0050; 0.4992 0.7516 0.0032; 0.3341 0.6709 0.2520; 0.4999 0.9156 0.2512; 0.5007 0.7517 0.4973; 0.3329 0.6754 0.7522; 0.4985 0.9191 0.7509; 0.6674 0.9979 0.0017; 0.8346 0.2491 0.0024; 0.6679 0.1650 0.2499; 0.8330 0.4153 0.2495; 0.6668 0.9972 0.4976; 0.8342 0.2490 0.4979; 0.6737 0.1620 0.7518; 0.8404 0.4133 0.7521; 0.6746 0.5036 0.0043; 0.8357 0.7519 0.0027; 0.8348 0.9161 0.2502; 0.6683 0.5008 0.4890; 0.8330 0.7498 0.4987; 0.6670 0.6754 0.7517; 0.8344 0.9171 0.7499", "Mg": "0.3330 0.9988 0.4968; 0.3323 0.5014 0.4907; 0.6662 0.6683 0.2500", "Mo": "0.5002 0.4159 0.7486", "N": "0.0003 0.0016 0.1877; 0.1657 0.2507 0.1883; 0.9992 0.1653 0.4395; 0.1581 0.4141 0.4376; 0.0001 0.9996 0.6885; 0.1663 0.2504 0.6888; 0.0000 0.1670 0.9377; 0.1662 0.4167 0.9393; 0.9990 0.5001 0.1885; 0.1660 0.7490 0.1879; 0.9988 0.6655 0.4392; 0.1579 0.9140 0.4357; 0.0000 0.5005 0.6883; 0.1662 0.7493 0.6879; 0.0002 0.6662 0.9377; 0.1658 0.9163 0.9392; 0.3320 0.0011 0.1896; 0.4997 0.2484 0.1880; 0.3325 0.1742 0.4371; 0.5078 0.4138 0.4379; 0.3331 0.9999 0.6950; 0.4998 0.2542 0.6927; 0.3326 0.1674 0.9396; 0.4994 0.4157 0.9302; 0.3335 0.4995 0.1901; 0.4930 0.7538 0.1853; 0.3333 0.6746 0.4377; 0.5081 0.9143 0.4361; 0.3398 0.4967 0.7005; 0.4996 0.7514 0.6899; 0.3326 0.6665 0.9382; 0.5006 0.9174 0.9391; 0.6676 0.0004 0.1881; 0.8346 0.2485 0.1894; 0.6680 0.1652 0.4395; 0.8335 0.4153 0.4396; 0.6667 0.0002 0.6882; 0.8336 0.2499 0.6880; 0.6673 0.1668 0.9383; 0.8344 0.4159 0.9379; 0.6667 0.4921 0.1855; 0.8404 0.7540 0.1863; 0.6675 0.6655 0.4490; 0.8335 0.9162 0.4390; 0.6622 0.4969 0.6947; 0.8345 0.7502 0.6895; 0.6669 0.6669 0.9386; 0.8335 0.9175 0.9373"}}, "run_times": ["one phase's search with PET-MAD, and its r²SCAN+rVV10 relaxations in our DFT code, 6 runs (96 atoms): 136 to 317 s each on 8 vCPUs (AMD EPYC, AMD EPYC 9755, Intel Xeon).", "one route's r²SCAN+rVV10 relaxations and elastic bands in our DFT code, with starts and steps from PET-MAD (96 atoms): 857 s on 8 vCPUs (AMD EPYC 9755).", "r²SCAN+rVV10 single points in our DFT code, with a search for lower electronic states and Bader charges (96 atoms): 857 s on 8 vCPUs (AMD EPYC 9755).", "the phases, bands and saddle relaxed again in r²SCAN, in our DFT code, with steps from PET-MAD (96 atoms): 719 s on 8 vCPUs (AMD EPYC 9755).", "r²SCAN single points in our DFT code, with a search for lower electronic states (96 atoms): 355 s on 8 vCPUs (AMD EPYC 9755).", "the phases, bands and saddle relaxed again in PBEsol, in our DFT code, with steps from PET-MAD (96 atoms): 420 s on 8 vCPUs (AMD EPYC 9755).", "PBEsol single points in our DFT code, with a search for lower electronic states (96 atoms): 104 s on 8 vCPUs (AMD EPYC 9755).", "the phases, bands and saddle relaxed again in LDA, in our DFT code, with steps from PET-MAD (96 atoms): 481 s on 8 vCPUs (AMD EPYC 9755).", "LDA single points in our DFT code, with a search for lower electronic states (96 atoms): 123 s on 8 vCPUs (AMD EPYC 9755).", "HSE06 single points in our DFT code, with a search for lower electronic states (96 atoms): 132 s on one H100."]}